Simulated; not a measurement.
{"formula": "Mg4Ta2O9", "space_group": "P-3c1", "property": "the electronic and static permittivities, Born charges and optical vibrations at Γ", "method": {"name": "the dielectric response, starting from the crystal as relaxed in r²SCAN", "program": "our DFT code", "run_in": "r²SCAN", "as_run": ["Our DFT code calculated the response to a field and the vibrations at Γ by perturbation theory in r²SCAN, for the relaxed crystal."], "by_quantity": ["birefringence: r²SCAN, of the electrons alone, at long wavelengths; in size", "refractive index: r²SCAN, of the electrons alone, at long wavelengths"], "in_general": "Perturbation theory gives the electronic permittivity and, except in most magnets, the Born charges. Where it can't take the ground state's functional, another stands in. Harmonic vibrations give the ions' part. Against measurements, r²SCAN's electronic permittivity was typically 5% off (HSE06's 2%), at worst 31% high or 66% low, and the top frequency 3%. Across 120 crystals, r²SCAN's static permittivity was typically 4% off below 20, and 21% above. Our DFT code gives the electrons' response and force constants. A repeat uses VASP. Our own scripts take slopes where runs give only forces or Berry phases, impose symmetry and sum rules, find the modes, and apply Gonze and Lee's formulas."}, "notes": ["Our DFT code calculated the response to a field and the vibrations at Γ by perturbation theory in r²SCAN, for the relaxed crystal."], "values": {"electronic_permittivity": 3.59, "static_permittivity": 11.9, "refractive_index": 1.895, "birefringence": 0.019, "lowest_optical_vibration_at_Γ_in_cm⁻¹": 77, "highest_vibration_at_Γ_without_the_longitudinal_shift_in_cm⁻¹": 818, "highest_vibration_at_Γ_with_the_longitudinal_shift_in_cm⁻¹": 818}, "structure": {"cell": {"a": 5.155, "c": 14.029}, "sites": [["Mg", "4d", "1/3", "2/3", 0.0162], ["Mg", "4d", "1/3", "2/3", 0.3094], ["Ta", "4c", 0, 0, 0.1427], ["O", "6f", 0.2885, 0, 0.25], ["O", "12g", 0.0287, 0.3467, 0.9153]], "relaxed_in": "r²SCAN", "starting_structure": "a measured one from the Crystallography Open Database"}, "notes_on_the_results": {"notes": ["Electronic permittivity ε∞, with the ions held: 3.61 in the plane of a and b and 3.54 along c, with a mean of 3.59. Well below the gap and above the vibrations, the mean gives a refractive index of 1.895, and the birefringence is 0.019, with the lower index for a field along c.", "Born charges in e, as means over directions: Mg1 +2.46, Mg2 +2.08 (principal values +1.58, +2.33 and +2.33), Ta +5.16, O1 −2.14 (principal values −2.66, −2.37 and −1.38), O2 −2.16 (principal values −3.54, −1.62 and −1.33).", "Static permittivity, with the ions free and the cell held: 11.4 in the plane of a and b and 12.9 along c, with a mean of 11.9. Of the 8.33 that the ions add to the mean, 1.74 comes from the vibration at 294 cm⁻¹ (kinetic energy 76% O and 18% Mg), 1.13 from that at 302 cm⁻¹ (58% O and 42% Mg) and 0.83 from that at 384 cm⁻¹ (82% O and 17% Mg). The polar vibrations' mean frequency, weighted by what each adds and taken over inverse squares, is 346 cm⁻¹. That leaves out those under 196 cm⁻¹, which together add only 0.09.", "Optical vibrations at Γ, without the longitudinal shift, run from 77 to 818 cm⁻¹, and number 87. The lowest one's kinetic energy is 71% Ta, 16% O and 13% Mg, and the highest one's 97% O. With the field that a long polar wave brings, the polar vibrations reach 809 cm⁻¹ at most, so the highest frequency is still the 818 of one that isn't polar."]}, "run_times": {"this_calculation": ["Our DFT code, r²SCAN DFPT Γ-point phonons, permittivity and Born charges with their ground state (30 atoms, 36 k-points, 36-point k-mesh for the field's response in a reduced basis): 6.0 min on 16 vCPUs (AMD EPYC)."]}}